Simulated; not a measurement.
{"formula": "Rb2(OH)Br", "space_group": "P2_1/m", "property": "point defect", "of": {"defect": "interstitial Br"}, "method": {"name": "r²SCAN+rVV10 supercell at one k-point, searched from several starting structures in PBEsol, corrected for its size, and set against HSE06's band edges", "program": "VASP 6.6.1, with our DFT code for the band edges and the permittivity, and pydefect 0.10.1 for the correction"}, "notes": ["Charges from +1 to −1 were calculated, in a supercell of 50 atoms whose images lie 10.3 Å apart. There, at one mean-value k-point, away from Γ, VASP relaxed twelve defect structures with PBEsol, and then, with r²SCAN+rVV10, the best at each charge that the defect held. A relaxation stops, often at its first step in the second functional, once it is predicted to gain under 4 meV more in the first or 8 meV in the second, and that gain is counted. One that runs out of steps may have up to 50 meV left. The size correction (after Kumagai and Oba) uses a static permittivity of 4.9 to 6.2 by axis.", "Br₂, H₂ and O₂ are taken as no richer than at 1000 K and 1 bar, and all else is at 0 K.", "The remaining notes are on the crystal's structure and ground state.", "The gap in r²SCAN+rVV10 is typically 20 to 30% too narrow, by our tests."], "caution": "Some of these results are doubtful; see the notes after them.", "structure": {"cell": {"a": 6.848, "b": 4.43, "c": 8.845, "beta": 108.38}, "sites": [["Rb", "2e", 0.207, 0.25, 0.3831], ["Rb", "2e", 0.2175, 0.25, 0.9643], ["O", "2e", 0.808, 0.25, 0.8291], ["H", "2e", 0.6595, 0.25, 0.7886], ["Br", "2e", 0.6764, 0.25, 0.3016]], "relaxed_in": "r²SCAN+rVV10", "starting_structure": "a calculated one from the Materials Project"}, "values": {"host_band_gap_eV": 5.05, "stable_charges": [1, 0, -1], "transition_levels": [{"charges": "+1/0", "above_valence_band_eV": 1.69, "below_conduction_band_eV": 3.36}, {"charges": "0/-1", "above_valence_band_eV": 1.84, "below_conduction_band_eV": 3.21}], "formation_energy_with_fermi_level_at_valence_band_top_eV": {"+1": 1.65, "0": 3.34, "-1": 5.18}, "formation_energy_with_fermi_level_in_mid_gap_eV": 2.66, "growth_for_these_energies": {"favours_the_defect": "most", "chemical_potentials_from_elements_at_0_K_eV": {"Br": -1.96}, "in_equilibrium_with": ["the phases into which the crystal would decompose, in its place", "O₂ gas at 1000 K and 1 bar", "solid RbBr from the Materials Project", "solid RbOH from the Materials Project", "solid RbOH·H₂O from the Materials Project"]}, "opposite_growth": {"chemical_potentials_from_elements_at_0_K_eV": {"Br": -3.97}, "in_equilibrium_with": ["the phases into which the crystal would decompose, in its place", "elemental Rb", "solid RbBr from the Materials Project"], "adds_to_formation_energy_eV": 2.01}, "unpaired_electrons": {"+1": 0, "0": 1, "-1": 0}, "capture_of_a_carrier": {"charge_before": 0, "captures": "electron", "zero_phonon_line_eV": 3.21, "relaxation_energy_eV": 1.41, "mean_phonon_energy_meV": 26, "huang_rhys_factor": null, "classical_barrier_to_nonradiative_capture_eV": 0.57, "emission_peak_if_radiative_eV": 1.8, "emission_width_at_300_K_eV": 0.66}}, "ground_state": {"method": "r²SCAN+rVV10", "program": "our DFT code", "energy_above_hull_meV_per_atom": 9, "magnetic_order": "none"}, "notes_on_the_results": {"notes": ["Aligned by the mean electrostatic potential, HSE06's valence-band top lies 0.76 eV below r²SCAN+rVV10's, and its conduction-band bottom 0.30 eV above r²SCAN+rVV10's, whose gap is 3.99 eV with the supercell's settings. Unless it is said below, a deep level stays put while those edges move, so its depth changes by that edge's shift.", "At a charge of −1, it has 1 H at 2.10 Å, and one O atom has moved 1.4 Å away from it. At a charge of 0, with one unpaired electron and 78% of the atoms' spin on two Br, it has 1 H at 2.32 Å, 1 Br at 2.81 Å and 2 Rb at 3.17 Å, and one Br atom has moved 1.2 Å away from it. At a charge of +1, it has 1 O at 2.00 Å, 1 H at 2.26 Å and 1 Br at 2.58 Å, and one H atom has moved 1.0 Å away from it.", "These energies put the crystal 9 meV per atom above its competing phases of other formulas, which is within the functional's error, so it is taken as level with them, which narrows the chemical potentials' range or fixes them. From its element at 0 K, whatever else that would form, it costs 1.96 eV less.", "At a charge of 0 the defect can capture an electron from the conduction-band bottom, which frees 3.21 eV. The atoms then move, by 18.8 amu^½ Å in mass-weighted distance, and give 1.41 eV to phonons, so the emission peaks at 1.80 eV. Of that relaxation, 0.33 eV is the correction for the cell's size, mostly for the ions' polarisation beyond it. The motion and its forces are only those within the cell. By the forces that set off that motion, the phonons' mean energy is 26 meV, and so the Huang–Rhys factor is 55. That makes the band 0.45 eV wide at half its height in the cold, and 0.66 eV at 300 K. The two states' parabolas cross 0.57 eV up, which is the classical barrier to capture without light. Any error in HSE06's gap passes into these energies. Stiff modes rule the phonons' mean energy, and far softer ones the atoms' motion, so that Huang–Rhys factor can't be trusted. In our tests in GaN, this method's emission peaks were 0.15 to 0.9 eV too low.", "At a charge of −1 at least one starting structure didn't settle, or rearranged the whole cell, and is left out.", "The charge 0 is stable by only 0.07 eV, which is within this method's error, so it may not be stable at all. Each charge's spin was chosen at a k-point that splits degenerate levels, and in PBEsol unless another came close there, so a higher one may be the true one. Only its likeliest places were calculated, so a lower one may have been missed. Only the nearest neighbours are listed, so longer bonds may be left out. HSE06 often makes so wide a gap too narrow, by a few tenths of an eV or, in the widest, by over 2 eV, so levels may lie further from one edge or both than is given, and one just inside the true gap may be missed. The edges' error also passes into the formation energies of charged states, and of those with a shallow or localised carrier."], "on_the_method": {"known_error": "This sort of defect wasn't checked systematically, but donors' levels deeper than 0.1 eV were 0.4 eV from measured ones on average, and anion vacancies' 0.6 eV; formation energies were 0.5 eV off for Schottky and Frenkel pairs, nearly all in halides, and a like calculation of neutral oxygen vacancies was 0.8 eV off."}}, "run_times": {"this_property": ["Our DFT code, r²SCAN single point, 2 runs (10 atoms): 7 s (36 k-points) and 13 s (144 k-points) on 4 vCPUs (AMD EPYC).", "Our DFT code, r²SCAN single point with band energies (10 atoms, 36 k-points, bands at 96 k-points): 9 s on 16 vCPUs (AMD EPYC).", "Our DFT code, r²SCAN single point with band energies (10 atoms, 36 k-points, bands at 37 k-points): 7 s on 4 vCPUs (AMD EPYC).", "Our DFT code, HSE06 single point with band energies (10 atoms, 30 k-points, bands at 3 k-points): 73 s on 16 vCPUs (Intel Xeon).", "Our DFT code, r²SCAN single point with band energies (10 atoms, 80 k-points, bands at 4 k-points): 9 s on 4 vCPUs (Intel Xeon).", "Our DFT code, r²SCAN DFPT Γ-point phonons, permittivity and Born charges with their ground state (10 atoms, 36 k-points, further k-points of its own for the field's response): 23 s on 16 vCPUs (Intel Xeon).", "pydefect, finite-size charge corrections, 14 runs: 2 to 4 s each on 4 vCPUs (AMD EPYC), summing to 32 s.", "Its runs, timed or not, include those on the perfect crystal, and any on an element, but not those behind its hull of competing phases."]}}